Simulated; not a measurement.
{"formula": "VFePdPt", "space_group": "I-4m2", "property": "orbital make-up of the electronic states", "method": {"name": "r²SCAN, with Löwdin's projections of the states", "program": "our DFT code", "known_error": "In our tests on 61 crystals, our DFT code and VASP agreed within 0.05 eV on a centre and 1 point on a share nine times in ten, but another choice of orbitals often changes a share by 10 to 60% of itself, and typically moves a centre by 0.1 eV, or by 0.3 for an early metal's d and 0.7 for a metal's p."}, "notes": ["Our DFT code projects the states on free atoms' orbitals, made orthogonal by Löwdin's method, and our own script averages over energy, so counts and shares are approximate.", "A shell's centre is the mean energy of the middle 80% of its filled states, over all its element's atoms, and its marks are the means around their 10% and 90% points. Its count includes its share of the bonds, so a formally empty shell has one too.", "Energies are from the Fermi level, and states are counted down to −12 eV, or −17 for V 3d. A shell may have gaps between its marks, so its centre is a mean and needn't be a level. Weight in a distant band can pull a mark far out, and the centre too.", "Densities of states are of both spins, and are converged to about 5%, except beside narrow peaks and in dips. Those at the Fermi level are averaged over about 0.1 eV, so beside a steep edge they take in its tail.", "The rest of the states lies in shells that aren't named, such as most elements' outer s, or in no orbital, as between the atoms. Most metals' empty p shells aren't projected on, so their neighbours' counts and shares take in part of that weight.", "These states are calculated without spin–orbit coupling, which would split Pt 5d.", "The remaining notes are on the crystal's structure and ground state.", "r²SCAN puts the magnetic metals Cr, Fe and Co too low in energy beside many of their compounds, so one that has been made can seem unstable, most of all where that element is among its competing phases.", "r²SCAN can give a metal moments that are too large, or that the real one lacks, and can choose the wrong order."], "values": {"filled_shells": {"V 3d": {"electrons_per_atom": 3.8, "centre_eV": -1.98, "lower_mark_eV": -5.2, "upper_mark_eV": -0.3}, "Fe 3d": {"electrons_per_atom": 6.5, "centre_eV": -3.28, "lower_mark_eV": -5.3, "upper_mark_eV": -0.9}, "Pd 4d": {"electrons_per_atom": 9.3, "centre_eV": -3.7, "lower_mark_eV": -5.7, "upper_mark_eV": -1.6}, "Pt 5d": {"electrons_per_atom": 9.0, "centre_eV": -3.99, "lower_mark_eV": -5.7, "upper_mark_eV": -1.7}}, "states_at_the_fermi_level_per_eV_per_atom": 0.63, "mean_states_per_eV_per_atom_in_ranges_from_the_fermi_level": {"−1.5 to 0 eV": 0.87, "−0.3 to 0 eV": 0.64, "0 to 0.3 eV": 0.76, "0 to 1.5 eV": 0.99}, "shares_at_the_fermi_level_percent": {"V 3d": 37, "Fe 3d": 23, "Pt 5d": 15, "Pd 4d": 10, "the rest": 14}, "states_at_the_fermi_level_per_eV_per_atom_of_its_element": {"V 3d": 0.94, "Fe 3d": 0.59, "Pd 4d": 0.26, "Pt 5d": 0.38}}, "structure": {"cell": {"a": 3.81, "c": 7.756}, "sites": [["V", "2a", 0, 0, 0], ["Fe", "2c", 0, 0.5, 0.25], ["Pd", "2b", 0, 0, 0.5], ["Pt", "2d", 0, 0.5, 0.75]], "relaxed_in": "r²SCAN", "starting_structure": "a calculated one from the Alexandria database"}, "ground_state": {"method": "r²SCAN", "program": "our DFT code", "energy_above_hull_meV_per_atom": 62, "magnetic_order": "ferrimagnetic"}, "notes_on_the_results": {"notes": ["Within 1.5 eV of the Fermi level the density of states, per eV and atom and averaged over about 0.1 eV, is highest (1.64) at +1.20 eV. Within 1.5 eV of the Fermi level it is lowest (0.61) at −0.05 eV."]}, "run_times": {"this_property": ["Our DFT code, r²SCAN single point with density of states (4 atoms, 10×10×10 k-mesh, 19×19×19 k-mesh for the density of states, spin-polarised): 39 s on 16 vCPUs (AMD EPYC)."]}}